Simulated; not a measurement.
{"fragment": "TaCl4", "formula": "TaCl4", "face": "Al₃Ta(110)", "about": "Part of a network of reactions for the thermal atomic layer deposition of Al3Ta on itself. The slab was cut from the crystal at rev-vdW-DF2's lattice (a = 3.846, c = 8.550 Å), and is 8.1 Å thick, with its lowest 57% of atoms held and Al outermost. In rev-vdW-DF2 it had the lowest surface energy of 23 endings of 9 low-index faces that aren't polar, each in its smallest cell, at chemical potentials midway between those of the film's equilibria with its two neighbouring solids. In rev-vdW-DF2's tests of this slab with Cl, CO and an adatom, a finer k-mesh than the energies' moved an energy of adsorption by up to 0.01 eV (0.7%), a wider cell (where the site was the same) by 0.01 eV (0.6%), and more held layers by 0.04 eV (2.3%), where the percentages are of those energies' mean size.", "method": "Plane-wave PAW DFT. rev-vdW-DF2 made the structures and vibrations, from starts that learned potentials proposed, and r²SCAN+rVV10, optB88-vdW and RPBE are single points on those structures. optB88-vdW is close kin to rev-vdW-DF2, so their agreement shows little, and RPBE has no dispersion, so it binds large fragments too weakly. A star marks what is adsorbed. Each fragment is alone in its cell on a clean face, where a film that grows is crowded and rough. Energies are electronic, with no zero-point energy unless they say so. The slab is Al66Ta18, with its lowest 48 atoms held, in a cell of 1.40 nm² by 25 Å, with a dipole correction. Its k-mesh is 2×2 shifted for structures and 3×3 for energies, which are extrapolated from a Gaussian smearing of 0.2 eV. Each energy had a search for lower electronic states. rev-vdW-DF2's also tested for a magnet, and the other methods have spin only where it found one. Free molecules and solids were relaxed in rev-vdW-DF2 too, in cells and meshes of their own, and each method has one cutoff for them and the slab. Atoms count as bonded within 1.22 times the sum of their covalent radii plus 0.1 Å, and hollows of different stacking aren't told apart. Wavenumbers are with the slab held still, so by the reduced mass the stretch of a bond to one of its atoms is too low, by up to about half where that atom is much the lighter.", "search": "The learned potential PET-MAD relaxed 112 starts, which were made by docking it at random sites. It then tried 96 changes to the lowest. Another learned potential relaxed 144 more starts. DFT relaxed 2 of the proposed structures.", "known_errors": ["Against 9 binding energies of H, O and small molecules on Ru, Rh and Ir, derived from measurements, the mean absolute error was 0.33 eV (29% of the mean size) in rev-vdW-DF2, 0.49 (43%) in r²SCAN+rVV10, 0.33 (29%) in optB88-vdW and 0.29 (25%) in RPBE. In rev-vdW-DF2, all of them were too strong. RPBE's error is mostly that of NH₃ and two alkanes, which it binds too weakly or not at all. In rev-vdW-DF2, 7 differences between them of over 0.2 eV (0.61 on average) were 25% off, and 100% had the right sign. So rev-vdW-DF2 missed our pass mark (0.2 eV and 25%, with differences under 50% off and 85% right in sign). Trends between faces are barely tested. No measured case had a halogen, a precursor or a large ligand, or was on Mo or a compound.", "In all 26 whole reactions that were checked against tabulated enthalpies (of metal halides, carbonyls and RuO₄), all four methods put the way from the gaseous precursor to the film too far uphill, by a mean 1.6 to 1.9 eV a molecule (47% to 57% of the mean size). Their spread doesn't show this error, and how it's shared among the steps is unknown.", "A random 75 early fragments were searched again, about three times as hard and from another seed. In rev-vdW-DF2 that found a state over 0.1 eV lower (3% of a mean formation energy) in 6 of them, by at most 0.8 eV. The larger ones among them had had about 50 to 65 starts on PET-MAD, where later ones have 112."], "first_starts_that_became_something_else_on_PET-MAD": {"TaCl3* + Cl*": 3}, "adsorption_energy_eV": {"reaction": "TaCl4(g) → TaCl4*", "unpaired_electrons_in_the_gas": 1, "rev-vdW-DF2": -3.34, "r²SCAN+rVV10": -3.39, "optB88-vdW": -3.31, "RPBE": -1.9, "range": "1.49 eV, 50% of their mean size (0.08 eV without RPBE)", "signs": "agree"}, "formation_energy_eV": {"reaction": "Ta(solid) + 4 HCl(g) → TaCl4* + 2 H2(g)", "rev-vdW-DF2": -5.6, "r²SCAN+rVV10": -5.94, "optB88-vdW": -5.88, "RPBE": -4.28, "range": "1.66 eV, 31% of their mean size (0.34 eV without RPBE)", "signs": "agree"}, "desorption": {"about": "Whole, by detailed balance with an ideal gas, assuming that every collision sticks with no barrier, on 15 sites a nm². It may react sooner. The adsorbate's atoms vibrate harmonically on a rigid slab, with imaginary modes and those under 50 cm⁻¹ raised to that, which understates the entropy of what is loosely bound.", "°C": [200, 300, 400], "rev-vdW-DF2_zero_point_change_on_adsorbing_eV": 0.02, "free_energy_of_adsorption_at_10_Pa_eV": {"rev-vdW-DF2": [-1.89, -1.6, -1.32], "r²SCAN+rVV10": [-1.95, -1.66, -1.38], "optB88-vdW": [-1.86, -1.57, -1.29], "RPBE": [-0.46, -0.17, 0.12]}, "log10_rate_constant_per_s": {"rev-vdW-DF2": [-16.5, -10.5, -6.3], "r²SCAN+rVV10": [-17.1, -11.0, -6.7], "optB88-vdW": [-16.2, -10.2, -6.1], "RPBE": [-1.2, 2.1, 4.4], "range": [15.9, 13.1, 11.1], "range_without_RPBE": [0.9, 0.8, 0.6]}}, "in_rev-vdW-DF2": {"bonded": "Ta to 4 Al and 1 Ta; Cl to 1 Al (×4)", "bonds_to_the_slab_Å": {"Ta1–Ta(s)": [2.69], "Ta1–Al(s)": [2.99, 2.99, 2.99, 2.99], "Cl2–Al(s)": [2.41], "Cl3–Al(s)": [2.41], "Cl4–Al(s)": [2.41], "Cl5–Al(s)": [2.41]}, "own_bonds_Å": {"Ta1–Cl2": 2.48, "Ta1–Cl3": 2.48, "Ta1–Cl4": 2.48, "Ta1–Cl5": 2.48}, "bader_charge_e": -1.8, "bader_charges_e": {"Ta1": 1.11, "Cl2": -0.73, "Cl3": -0.73, "Cl4": -0.73, "Cl5": -0.73}, "work_function_eV": {"clean": 4.01, "with_it": 4.32}, "d_band_centre_of_the_bonded_atoms_when_clean_eV": 0.47, "moment_of_the_cell_μB": 0.19, "largest_move_of_a_slab_atom_Å": 0.11, "wavenumbers_cm-1": "39 51 63 100 112 125 136 146 160 180 182 242 269 271 282", "structure_Å": "Ta1 0.00 0.00 1.54; Cl2 1.67 -1.62 2.40; Cl3 1.67 1.61 2.40; Cl4 -1.67 1.61 2.40; Cl5 -1.67 -1.61 2.40; Ta(s) 0.00 0.00 -1.15; Al(s) -1.39 2.20 0.08; Al(s) 1.39 -2.20 0.08; Al(s) 1.39 2.20 0.08; Al(s) -1.39 -2.20 0.08"}, "doubts": ["Some of these results are doubtful; see the notes after them."], "notes_on_the_results": {"doubts": ["It had the program's warning on its electronic state: unconfirmed state."]}, "run_times": ["a search for a fragment's poses with the learned potential PET-MAD (89 atoms): 506 s on 16 vCPUs (Intel Xeon).", "relaxations with a learned potential, and not DFT (89 atoms): 16 s on one shared H100.", "rev-vdW-DF2 relaxation of a slab, 3 runs (84 to 89 atoms): 35 to 2,367 s each on 16 vCPUs (AMD EPYC, Intel Xeon).", "rev-vdW-DF2 single point on a slab, with a search for lower electronic states, 3 runs (84 to 89 atoms): 18 to 382 s each on 16 vCPUs (AMD EPYC).", "r²SCAN+rVV10 single point on a slab, with a search for lower electronic states, 2 runs (84 to 89 atoms): 126 to 232 s each on 16 vCPUs (AMD EPYC).", "optB88-vdW single point on a slab, with a search for lower electronic states, 2 runs (84 to 89 atoms): 29 to 403 s each on 16 vCPUs (AMD EPYC).", "RPBE single point on a slab, with a search for lower electronic states, 2 runs (84 to 89 atoms): 28 to 194 s each on 16 vCPUs (AMD EPYC).", "rev-vdW-DF2 force constants of an adsorbate by finite differences in the DFT code (89 atoms): 754 s on 16 vCPUs (AMD EPYC)."]}